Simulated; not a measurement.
{"material": "amorphous Hf₈₅Al₁₅ oxide", "family": "amorphous high-κ oxides", "design": {"base": "Hf", "second": "Al", "second_percent": 15, "third": null, "third_percent": 0, "fourth": null, "fourth_percent": 0, "nitrogen": 0}, "nominal_atomic_percent": {"Al": 5.13, "Hf": 29.06, "O": 65.81}, "method": "One cell of this glass, which learned potentials quenched from the melt and DFT then relaxed. One cell's values scatter about the glass's. Springs kept the hot anions from pairing. So fast a quench leaves more disorder than a real glass has, and the composition may really crystallise or unmix. VASP then calculated the cells in r²SCAN+rVV10 at one k-point, without spin. A cell counts as relaxed if no force is over 0.15 eV/Å. A learned potential proposes how the ions follow a strain or a field, and directions in which it slides are pinned. That can leave one cell's modulus a fifth too high. The moduli are Voigt's averages, an upper bound. Neighbours are counted within 1.32 times the cation's usual distance to its three nearest anions, and their means are over the cations. The mean bond length averages each kind of bond's median. The formation energy is from the elements' crystals and molecules, whose runs had their own cutoff and k-meshes, with no correction. The electrons' responses are plain r²SCAN's. The spectrum is of independent electrons on a finer mesh, with the empty bands raised by HSE06's shift. Tauc's line is fitted where α is 30,000 to 200,000 per cm, and no gap is given where it ends well below the cells' lowest transitions. The index is at 633 nm, from ε∞ in a finite field, with that spectrum's dispersion.", "check_against_measurements": {"summary": "Against measurements on dense films and bulk glasses of oxides and oxynitrides, this method's mean error, and its root-mean-square error in a change, were: density 1% low and 5% (45 cases); Young's modulus 18% low and 21% (29 cases); index 1% high and 3% (34 cases); dielectric constant κ 3% low and 37% (76 cases); Tauc gap 13% low and 23% (31 cases, and 1 with no value). Over amorphous materials of all sorts, they were 1% high and 2% for 50 bond lengths, and 1% high and 13% for 53 coordination numbers. No formation energy or thermal conductivity was compared.", "properties": {"density": {"bar": "met", "least_change_taken_as_resolved": "12%"}, "Young's modulus": {"bar": "missed, with an error in a change of 21% (23% among films), against a bar of 11% and 64% for predicting no change", "least_change_taken_as_resolved": "26%"}, "refractive index": {"bar": "missed, with an error in a change of 4.1% among films, against a bar of 3.5% and 19% for predicting no change", "least_change_taken_as_resolved": "7%"}, "dielectric constant κ": {"bar": "missed, with an error in a change of 37% (45% among films), against a bar of 15% and 90% for predicting no change", "least_change_taken_as_resolved": "57%"}, "Tauc gap": {"bar": "missed, with an error in a change of 23%, against a bar of 9% and 39% for predicting no change", "least_change_taken_as_resolved": "26%"}, "mean bond length": {"bar": "missed, with an error in a change of 2.7% among films, against a bar of 2% and 22% for predicting no change", "least_change_taken_as_resolved": "4%"}, "mean coordination number": {"bar": "missed, with an error in a change of 13% (15% among films), against a bar of 10% and 69% for predicting no change", "least_change_taken_as_resolved": "17%"}}}, "atoms_in_the_cell": {"Al": 6, "Hf": 29, "O": 67}, "density_g_per_cm3": 8.874, "youngs_modulus_gpa": 185.082, "mean_coordination": 6.429, "mean_bond_length_angstrom": 2.086, "formation_energy_ev_per_atom": -3.675, "static_dielectric_constant": 16.604, "refractive_index": 2.056, "tauc_gap_ev": 5.414, "bulk_modulus_gpa": 153.552, "shear_modulus_gpa": 71.234, "electronic_dielectric_constant": 4.11, "hse06_gap_between_levels_at_gamma_ev": 5.099, "failures": [], "structure_from_the_learned_potential": {"cubic_cell_side_angstrom": 10.649, "positions_angstrom": {"Al": [[9.103, 4.243, 8.338], [3.339, 0.035, 6.197], [1.828, 5.477, 8.477], [4.65, 2.959, 2.258], [6.194, 9.572, 10.349], [3.168, 0.289, 3.435]], "Hf": [[8.075, 1.909, 2.168], [0.641, 2.242, 7.149], [2.319, 7.762, 5.319], [3.262, 3.05, 5.214], [6.128, 4.507, 7.532], [10.062, 5.216, 0.744], [9.972, 7.588, 3.623], [9.891, 7.536, 7.013], [3.397, 2.745, 8.583], [0.718, 4.904, 5.549], [4.418, 8.35, 1.751], [8.285, 4.783, 4.558], [1.473, 7.635, 10.458], [9.438, 9.242, 0.966], [10.575, 10.524, 4.426], [7.145, 9.612, 3.392], [6.698, 9.935, 7.217], [6.483, 2.162, 9.955], [0.674, 10.25, 8.462], [2.671, 5.421, 2.841], [6.339, 2.212, 4.994], [0.636, 2.726, 2.972], [10.32, 1.937, 10.399], [7.177, 6.527, 2.0], [2.825, 0.558, 0.484], [7.472, 7.145, 9.136], [3.844, 8.694, 8.422], [4.345, 5.484, 10.374], [5.467, 7.197, 5.064]], "O": [[8.435, 10.576, 1.973], [0.337, 8.488, 5.451], [9.723, 3.155, 1.557], [4.408, 9.165, 10.406], [9.691, 1.462, 3.607], [4.949, 3.352, 3.992], [6.672, 5.798, 3.824], [2.901, 9.618, 4.757], [3.022, 6.854, 9.071], [6.191, 2.593, 1.283], [6.709, 0.895, 3.551], [8.84, 9.299, 4.514], [4.139, 1.088, 4.848], [4.188, 1.454, 9.959], [7.296, 3.76, 6.015], [6.295, 9.003, 5.38], [3.957, 7.543, 6.487], [2.734, 1.629, 6.856], [5.553, 6.844, 0.791], [1.913, 3.997, 7.399], [10.174, 4.149, 4.117], [10.474, 10.445, 10.436], [2.986, 9.755, 2.017], [2.904, 6.877, 1.081], [0.101, 8.359, 8.696], [0.103, 9.247, 2.762], [9.96, 1.342, 8.436], [3.672, 7.16, 3.737], [8.135, 5.97, 0.18], [1.051, 4.817, 1.836], [3.861, 1.37, 2.077], [9.039, 5.785, 2.643], [5.128, 3.672, 9.339], [10.071, 3.853, 9.745], [7.024, 1.007, 6.417], [5.944, 8.491, 8.658], [9.459, 6.347, 5.368], [0.321, 0.369, 6.396], [7.585, 3.21, 3.599], [1.183, 2.869, 5.219], [10.024, 3.864, 6.892], [5.866, 5.934, 9.036], [7.835, 8.697, 10.426], [8.257, 8.542, 7.564], [0.669, 5.965, 9.761], [4.213, 4.561, 1.547], [1.11, 6.545, 3.962], [5.985, 9.736, 1.497], [5.901, 7.982, 3.134], [8.304, 1.746, 0.085], [2.288, 9.509, 7.279], [8.861, 6.009, 8.12], [6.562, 0.286, 9.249], [2.613, 3.374, 3.195], [1.13, 6.437, 6.973], [2.749, 5.078, 5.04], [2.152, 9.532, 9.817], [4.655, 3.329, 6.799], [1.631, 1.597, 9.116], [6.387, 6.17, 6.464], [1.261, 1.741, 1.083], [10.533, 7.413, 1.025], [4.669, 10.232, 7.283], [1.526, 0.902, 3.641], [8.3, 8.106, 2.383], [2.773, 4.383, 9.632], [7.537, 3.495, 8.658]]}}, "structure_relaxed_by_dft": {"cubic_cell_side_angstrom": 10.625, "positions_angstrom": {"Al": [[9.079, 4.238, 8.318], [3.329, 0.034, 6.18], [1.815, 5.459, 8.454], [4.62, 2.958, 2.26], [6.182, 9.549, 10.334], [3.162, 0.286, 3.421]], "Hf": [[8.046, 1.899, 2.172], [0.627, 2.242, 7.121], [2.32, 7.729, 5.306], [3.252, 3.052, 5.206], [6.119, 4.496, 7.518], [10.026, 5.19, 0.745], [9.958, 7.559, 3.603], [9.865, 7.525, 6.989], [3.38, 2.738, 8.559], [0.712, 4.904, 5.522], [4.4, 8.323, 1.748], [8.262, 4.78, 4.55], [1.448, 7.619, 10.418], [9.418, 9.221, 0.971], [10.561, 10.491, 4.417], [7.133, 9.587, 3.397], [6.692, 9.929, 7.216], [6.456, 2.155, 9.943], [0.671, 10.229, 8.436], [2.664, 5.415, 2.817], [6.327, 2.216, 4.99], [0.636, 2.714, 2.963], [10.291, 1.922, 10.388], [7.153, 6.515, 1.992], [2.832, 0.546, 0.469], [7.449, 7.13, 9.112], [3.837, 8.678, 8.401], [4.323, 5.474, 10.337], [5.463, 7.183, 5.052]], "O": [[8.429, 10.55, 1.982], [0.346, 8.465, 5.426], [9.691, 3.148, 1.552], [4.394, 9.163, 10.391], [9.67, 1.461, 3.604], [4.94, 3.358, 3.989], [6.643, 5.789, 3.817], [2.903, 9.59, 4.74], [3.005, 6.833, 9.043], [6.167, 2.594, 1.291], [6.692, 0.891, 3.55], [8.829, 9.265, 4.515], [4.13, 1.091, 4.835], [4.201, 1.45, 9.933], [7.29, 3.757, 6.016], [6.288, 8.986, 5.374], [3.957, 7.519, 6.477], [2.718, 1.626, 6.83], [5.537, 6.835, 0.773], [1.914, 3.989, 7.37], [10.147, 4.139, 4.099], [10.462, 10.415, 10.415], [2.968, 9.728, 2.011], [2.894, 6.857, 1.07], [0.105, 8.325, 8.684], [0.108, 9.222, 2.752], [9.944, 1.335, 8.418], [3.665, 7.146, 3.714], [8.109, 5.946, 0.172], [1.043, 4.807, 1.827], [3.848, 1.364, 2.066], [9.001, 5.761, 2.636], [5.107, 3.672, 9.318], [10.048, 3.832, 9.715], [7.016, 1.032, 6.43], [5.926, 8.477, 8.648], [9.446, 6.332, 5.35], [0.325, 0.359, 6.383], [7.565, 3.206, 3.6], [1.177, 2.869, 5.197], [10.002, 3.867, 6.873], [5.841, 5.928, 9.006], [7.814, 8.668, 10.415], [8.249, 8.547, 7.563], [0.654, 5.938, 9.738], [4.212, 4.557, 1.535], [1.112, 6.524, 3.948], [5.979, 9.713, 1.5], [5.888, 7.964, 3.126], [8.275, 1.73, 0.09], [2.281, 9.486, 7.254], [8.839, 5.997, 8.09], [6.562, 0.281, 9.226], [2.619, 3.371, 3.18], [1.124, 6.424, 6.963], [2.749, 5.081, 5.024], [2.15, 9.507, 9.789], [4.651, 3.311, 6.784], [1.639, 1.573, 9.098], [6.403, 6.171, 6.454], [1.259, 1.737, 1.084], [10.502, 7.388, 1.035], [4.66, 10.209, 7.26], [1.528, 0.902, 3.642], [8.284, 8.088, 2.383], [2.75, 4.365, 9.611], [7.518, 3.488, 8.652]]}}, "run_times": ["melt and quench on the learned potential PET-MAD-S 1.6, 2 runs (102 atoms): 5,685 to 7,528 s each on 4 vCPUs (AMD EPYC).", "r²SCAN+rVV10 relaxation in VASP, 6 runs (97 to 102 atoms): 261 to 987 s each on 16 vCPUs (AMD EPYC, Intel Xeon).", "r²SCAN response to a field in VASP, 4 runs (97 to 102 atoms): 830 to 1,935 s each on 16 vCPUs (AMD EPYC, Intel Xeon).", "r²SCAN+rVV10 force constants in VASP, 4 runs (97 to 102 atoms): 506 to 1,117 s each on 16 vCPUs (AMD EPYC).", "r²SCAN+rVV10 elastic constants in VASP, 5 runs (97 to 102 atoms): 752 to 1,141 s each on 16 vCPUs (AMD EPYC, Intel Xeon).", "HSE06 levels in VASP, 4 runs (97 to 102 atoms): 169 to 264 s each on 16 vCPUs (AMD EPYC, Intel Xeon).", "r²SCAN optical spectrum in VASP, 4 runs (97 to 102 atoms): 566 to 755 s each on 16 vCPUs (AMD EPYC, Intel Xeon).", "melt and quench on the learned potential PET-MAD-S 1.6 (with VASP's single points, to correct its pressure), 4 runs (97 to 102 atoms): 2,963 to 9,723 s each on 4 vCPUs (AMD EPYC, Intel Xeon).", "r²SCAN+rVV10 elastic constants in VASP, with no result: 1,196 s on 16 vCPUs (AMD EPYC)."]}